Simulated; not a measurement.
{"formula": "MoO(AsO4)", "space_group": "P4/n", "property": "band gap", "method": {"name": "HSE06, without phonons or spin–orbit coupling", "program": "dft", "known_error": "In our one test on a magnet of a 4d or 5d metal HSE06's gap was about 2 eV wider than the measured one, and in 44 magnetic insulators of 3d metals it missed by 0.7 eV on average."}, "notes": ["Whether the gap is direct is judged in the zone of the magnetic cell, which is twice as large as the crystal's primitive cell and folds its bands.", "Excitations within a partly filled d shell can absorb light far below this gap.", "An atomic sphere holds only a third to three quarters of a 4d or 5d ion's spin.", "The remaining notes are on the crystal's structure and ground state.", "r²SCAN+U+rVV10 can choose the wrong magnetic order, or give one to a crystal that really has none.", "A U can give moments to a compound with one d electron that really has none, as it does the metal SrVO₃, and VO₂, whose ions really pair."], "caution": "Some of these results are doubtful; see the notes after them.", "values": {"band_gap_eV": 2.81, "gap_type": "indirect", "least_direct_gap_eV": 2.85, "sizes_of_the_largest_moments_within_atomic_spheres_μB": {"Mo": 0.41}}, "structure": {"origin_choice": 2, "cell": {"a": 6.323, "c": 4.154}, "sites": [["Mo", "2c", 0.25, 0.25, 0.3233], ["As", "2a", 0.25, 0.75, 0], ["O", "2c", 0.25, 0.25, 0.7298], ["O", "8g", 0.0466, 0.6666, 0.7711]], "relaxed_in": "r²SCAN+U+rVV10 (U = 2.7 eV on Mo)", "starting_structure": "a guess, made by putting other elements into another crystal's structure, and relaxing or resizing it with learned potentials"}, "ground_state": {"method": "r²SCAN+U+rVV10", "program": "dft", "energy_above_hull_meV_per_atom": 0, "band_gap_eV": 2.52, "magnetic_order": "antiferromagnetic"}, "notes_on_the_results": {"notes": ["HSE06 can hold up moments and open a false gap in a compound of a 4d or 5d metal that is really a metal, as many ruthenates and molybdates are.", "The remaining notes are on the crystal's structure and ground state.", "Learned potentials relaxed some other structures of this formula and put them higher, and DFT didn't calculate them, so one may still be lower.", "The gap in r²SCAN+U+rVV10 may be too narrow, but a U on Mo or W can also open a gap in a crystal that is really a metal."]}, "run_times": {"this_property": ["HSE06 single point with band energies, 2 runs (28 atoms, 3×3×3 k-mesh, bands at 11 k-points, spin-polarised): 75 to 98 s each on 16 vCPUs.", "PBEsol+U single point, 2 runs (28 atoms, 2×2×2 k-mesh, spin-polarised): 7 s each on 4 vCPUs (AMD EPYC).", "PBEsol+U search for the lowest filling of the orbitals (28 atoms, 2×2×2 k-mesh, spin-polarised, light settings): 17 s on 4 vCPUs (AMD EPYC).", "Together these used 48 vCPU-minutes."]}}